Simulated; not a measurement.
{"fragment": "SiH3SiHSiH3", "formula": "Si3H7", "face": "C49-TiSi₂(021)", "about": "Part of a network of reactions for the thermal atomic layer deposition of TiSi2 on itself. The slab was cut from the crystal at rev-vdW-DF2's lattice (a = 3.537, b = 13.585, c = 3.572 Å), and is 8.6 Å thick, with its lowest 56% of atoms held and Si outermost. In rev-vdW-DF2 it had the lowest surface energy, by only 0.1%, of 34 endings of 9 low-index faces that aren't polar, each in its smallest cell, at chemical potentials midway between those of the film's equilibria with its two neighbouring solids. In rev-vdW-DF2's tests of this slab with Cl, CO and an adatom, a finer k-mesh than the energies' moved an energy of adsorption by up to 0.010 eV (0.7%), a wider cell (where the site was the same) by 0.01 eV (0.8%), and more held layers by 0.04 eV (3.3%), where the percentages are of those energies' mean size. By rev-vdW-DF2's static energies this ending would take up more Si even at the film's Si-poor limit, so a lone fragment here binds to a face that would probably be partly covered. The solid TiSi2 of a cycle's reactions is the usual form, against which this one's static energy is -0.015 eV an atom in rev-vdW-DF2. The film is taken to be this form of the crystal, though it may grow in another, or be amorphous.", "method": "Plane-wave PAW DFT. rev-vdW-DF2 made the structures and vibrations, from starts that learned potentials proposed, and r²SCAN+rVV10, optB88-vdW and RPBE are single points on those structures. optB88-vdW is close kin to rev-vdW-DF2, so their agreement shows little, and RPBE has no dispersion, so it binds large fragments too weakly. A star marks what is adsorbed. Each fragment is alone in its cell on a clean face, where a film that grows is crowded and rough. Energies are electronic, with no zero-point energy unless they say so. The slab is Ti30Si60, with its lowest 50 atoms held, in a cell of 1.36 nm² by 27.5 Å, with a dipole correction. Its k-mesh is 2×2 shifted for structures and 3×3 for energies, which are extrapolated from a Gaussian smearing of 0.2 eV. Each energy had a search for lower electronic states. rev-vdW-DF2's also tested for a magnet, and the other methods have spin only where it found one. Free molecules and solids were relaxed in rev-vdW-DF2 too, in cells and meshes of their own, and each method has one cutoff for them and the slab. Atoms count as bonded within 1.22 times the sum of their covalent radii plus 0.1 Å, and hollows of different stacking aren't told apart. Wavenumbers are with the slab held still, so by the reduced mass the stretch of a bond to one of its atoms is too low, by up to about half where that atom is much the lighter.", "search": "The learned potential PET-MAD relaxed 112 starts, which were made by docking it at random sites. It then tried 64 changes to the lowest. Another learned potential relaxed 144 more starts. DFT relaxed 5 of the proposed structures.", "known_errors": ["Against 9 binding energies of H, O and small molecules on Ru, Rh and Ir, derived from measurements, the mean absolute error was 0.33 eV (29% of the mean size) in rev-vdW-DF2, 0.49 (43%) in r²SCAN+rVV10, 0.33 (29%) in optB88-vdW and 0.29 (25%) in RPBE. In rev-vdW-DF2, all of them were too strong. RPBE's error is mostly that of NH₃ and two alkanes, which it binds too weakly or not at all. In rev-vdW-DF2, 7 differences between them of over 0.2 eV (0.61 on average) were 25% off, and 100% had the right sign. So rev-vdW-DF2 missed our pass mark (0.2 eV and 25%, with differences under 50% off and 85% right in sign). Trends between faces are barely tested. No measured case had a halogen, a precursor or a large ligand, or was on Mo or a compound.", "A random 75 early fragments were searched again, about three times as hard and from another seed. In rev-vdW-DF2 that found a state over 0.1 eV lower (3% of a mean formation energy) in 6 of them, by at most 0.8 eV. The larger ones among them had had about 50 to 65 starts on PET-MAD, where later ones have 112."], "first_starts_that_became_something_else_on_PET-MAD": {"SiH3SiSiH3* + H*": 27, "SiH3SiHSiH2* + H*": 3, "SiH3SiH* + SiH3*": 1, "SiH3Si* + SiH3* + H*": 1}, "formation_energy_eV": {"reaction": "3 SiH4(g) → SiH3SiHSiH3* + 2.5 H2(g)", "rev-vdW-DF2": -1.25, "r²SCAN+rVV10": -1.24, "optB88-vdW": -1.08, "RPBE": -0.14, "range": "1.11 eV, 120% of their mean size (0.17 eV without RPBE)", "signs": "agree"}, "in_rev-vdW-DF2": {"bonded": "Si to 1 Ti; H to 1 Ti (×2); Si to 1 Si and 1 Ti", "bonds_to_the_slab_Å": {"Si1–Ti(s)": [2.86], "H3–Ti(s)": [1.87], "Si5–Si(s)": [2.31], "Si5–Ti(s)": [2.84], "H6–Ti(s)": [1.98]}, "own_bonds_Å": {"Si1–H2": 1.5, "Si1–H3": 1.62, "Si1–H4": 1.52, "Si1–Si5": 2.37, "Si5–H6": 1.58, "Si5–Si7": 2.35, "Si7–H8": 1.49, "Si7–H9": 1.49, "Si7–H10": 1.49}, "bader_charge_e": -0.3, "bader_charges_e": {"Si1": 1.75, "Si5": 0.39, "Si7": 2.04}, "work_function_eV": {"clean": 4.95, "with_it": 4.69}, "d_band_centre_of_the_bonded_atoms_when_clean_eV": 1.01, "largest_move_of_a_slab_atom_Å": 0.25, "wavenumbers_cm-1": "54 66 90 100 120 133 167 241 392 410 444 479 500 508 571 668 734 824 874 910 913 1062 1106 1498 1628 1993 2105 2144 2161 2164", "poses_and_their_eV_above_it_on_the_structures_mesh": [["Si to 1 Ti; H to 1 Ti (×2); Si to 1 Si and 1 Ti", 0.0], ["Si to 1 Si and 1 Ti; H to 1 Ti", 0.07]], "structure_Å": "Si1 0.00 0.00 1.71; H2 -0.01 -1.26 2.53; H3 1.38 -0.11 0.88; H4 0.56 1.08 2.63; Si5 -2.14 0.97 1.40; H6 -1.73 2.44 0.98; Si7 -3.42 1.44 3.32; H8 -4.45 2.46 3.00; H9 -4.08 0.17 3.75; H10 -2.54 1.93 4.43; Ti(s) 1.02 0.05 -0.95; Ti(s) -1.59 2.40 -0.99; Si(s) -3.41 0.26 -0.39"}, "run_times": ["a search for a fragment's poses with the learned potential PET-MAD (100 atoms): 582 s on 16 vCPUs (AMD EPYC).", "relaxations with a learned potential, and not DFT (100 atoms): 21 s on one shared H100.", "rev-vdW-DF2 relaxation of a slab, 6 runs (90 to 100 atoms): 52 to 615 s each on 16 vCPUs (AMD EPYC, Intel Xeon).", "rev-vdW-DF2 single point on a slab, with a search for lower electronic states, 4 runs (90 to 100 atoms): 22 to 466 s each on 16 vCPUs (AMD EPYC).", "r²SCAN+rVV10 single point on a slab, with a search for lower electronic states, 2 runs (90 to 100 atoms): 124 to 222 s each on 16 vCPUs (AMD EPYC).", "optB88-vdW single point on a slab, with a search for lower electronic states, 2 runs (90 to 100 atoms): 51 to 68 s each on 16 vCPUs (AMD EPYC, Intel Xeon).", "RPBE single point on a slab, with a search for lower electronic states, 2 runs (90 to 100 atoms): 38 to 97 s each on 16 vCPUs (AMD EPYC, Intel Xeon).", "rev-vdW-DF2 force constants of an adsorbate by finite differences in the DFT code, 2 runs (100 atoms): 543 to 596 s each on 16 vCPUs (AMD EPYC)."]}